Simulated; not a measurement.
{"formula": "HfNCl", "space_group": "R-3m", "property": "Seebeck coefficient against doping and temperature", "of": {"carriers": "holes"}, "method": {"name": "Boltzmann equation at a constant relaxation time, on HSE06's bands with spin–orbit coupling, as our own script fitted them to its levels and r²SCAN's", "program": "The DFT code and BoltzTraP2 26.3.1", "known_error": "In our only tests with gaps over 1 eV in r²SCAN, on three oxides and TiCoSb, whose gaps reach 2.2 eV, it fell short of all 14 measured coefficients, typically by a third. Our checks add no k-points between the lines that a note describes, so a value can occasionally be off by several times what they show, above all where many bands cross near an edge, as in a supercell."}, "notes": ["Each mass is that of one parabolic band with as many holes and the same conductivity or Seebeck coefficient.", "The values without an axis are for grains of all orientations side by side.", "While one sign of carrier conducts, the coefficient depends on how the relaxation time changes with energy, and not on its length. The second set of values has scattering in proportion to the density of states, which in doped crystals missed measurements by more, nearly always falling short, and sometimes had the wrong sign.", "The highest power factor is sought among the dopings of 10¹⁷ to 10²¹ per cm³ that give the coefficient the carriers' own sign, and leave the Fermi level within 0.5 eV of the gap.", "Doping only moves the Fermi level in the static crystal's bands, which is crude at 10²¹ per cm³. Phonon drag and polarons are left out, and whether the crystal can be so doped or so heated isn't calculated.", "The remaining notes are on the crystal's structure and ground state.", "The gap in r²SCAN+rVV10 is typically 20 to 30% too narrow, by our tests."], "values": {"net_doping_per_cm3": [1e+18, 1e+19, 1e+20, 1e+21], "seebeck_coefficient_microvolt_per_K": {"300 K": [501, 305, 129, 31], "600 K": [594, 396, 207, 73], "900 K": [656, 458, 265, 114]}, "seebeck_coefficient_with_scattering_by_density_of_states_microvolt_per_K": {"300 K": [450, 256, 85, -9], "600 K": [534, 336, 147, 13], "900 K": [586, 388, 195, 38]}, "seebeck_coefficient_by_axis_microvolt_per_K": {"a": {"300 K": [508, 313, 138, 52], "600 K": [613, 416, 229, 98], "900 K": [684, 486, 294, 138]}, "c": {"300 K": [492, 296, 118, -38], "600 K": [566, 368, 174, -30], "900 K": [602, 404, 206, 0]}}, "conductivity_over_relaxation_time_1e18_per_ohm_m_s": {"300 K": [0.026, 0.26, 2.4, 14], "600 K": [0.022, 0.22, 2.1, 13], "900 K": [0.018, 0.18, 1.7, 12]}, "conductivity_over_relaxation_time_by_axis_1e18_per_ohm_m_s": {"a": {"300 K": [0.02, 0.2, 2.0, 17], "600 K": [0.019, 0.19, 1.9, 16], "900 K": [0.018, 0.18, 1.7, 15]}, "c": {"300 K": [0.037, 0.36, 3.2, 9.6], "600 K": [0.027, 0.27, 2.4, 7.9], "900 K": [0.019, 0.18, 1.7, 6.5]}}, "fermi_level_below_the_valence_band_top_eV": {"300 K": [-0.09, -0.02, 0.06, 0.26], "600 K": [-0.23, -0.11, 0.02, 0.24], "900 K": [-0.41, -0.23, -0.04, 0.21]}, "conductivity_mass_in_electron_masses": {"300 K": [1.1, 1.1, 1.2, 2.0], "600 K": [1.3, 1.3, 1.4, 2.1], "900 K": [1.6, 1.6, 1.6, 2.3]}, "seebeck_mass_in_electron_masses": {"300 K": [1.1, 1.1, 1.1, 1.0], "600 K": [1.1, 1.1, 1.1, 1.3], "900 K": [1.2, 1.2, 1.2, 1.4]}, "highest_power_factor_over_relaxation_time_1e10_W_per_m_K2_s": {"300 K": 4.0, "600 K": 9.6, "900 K": 16}, "doping_at_that_power_factor_per_cm3": {"300 K": 9e+19, "600 K": 2e+20, "900 K": 6e+20}, "seebeck_coefficient_at_that_power_factor_microvolt_per_K": {"300 K": 139, "600 K": 154, "900 K": 143}, "gap_of_these_bands_eV": 3.19}, "structure": {"cell": {"a": 3.565, "c": 27.67}, "sites": [["Hf", "6c", 0, 0, 0.1196], ["N", "6c", 0, 0, 0.1976], ["Cl", "6c", 0, 0, 0.3878]], "relaxed_in": "r²SCAN+rVV10", "starting_structure": "a calculated one from the Materials Project"}, "ground_state": {"method": "r²SCAN+rVV10", "program": "dft", "energy_above_hull_meV_per_atom": 0, "magnetic_order": "none"}, "notes_on_the_results": {"notes": ["The bands are r²SCAN's, corrected by a fit to HSE06's own levels at 53 k-points. Near the edges the fit misses a point that is left out of it by about 1 meV, on average.", "The bands have a gap of 3.19 eV, against a gap of 2.48 eV in r²SCAN with spin–orbit coupling.", "Within 0.3 eV of their top, the valence bands have maxima at Γ (one valley).", "The sums count the calculated bands' states within 1.2 eV of the band edges, with BoltzTraP2's limit on the Fermi function's argument (fd._FD_XMAX) set to 60. For the second set, our script finds the mean squared velocity at each energy in bins of 0.005 meV, on up to eight randomly shifted k-meshes.", "BoltzTraP2 interpolated the bands from 356 k-points that symmetry leaves distinct, and misses further points near the edges by about 1 meV. The crystal's lattice planes lie up to 9.2 Å apart, so each k-point near a band edge was put on a line of 12 across the zone, at right angles to those planes. As a check, the sums were repeated with lines of half as many, and with a Fourier series that is smoother from one line to the next, each time with other random shifts. That changes the given tables of Seebeck coefficients and conductivities by 1% or less, with a coefficient's size taken as at least 86 μV/K and at most 500."]}, "run_times": {"this_property": ["r²SCAN single point, 2 runs (6 atoms): 6 s (100 k-points) and 10 s (432 k-points) on 4 vCPUs (AMD EPYC).", "r²SCAN single point with band energies, 2 runs (6 atoms, 100 k-points): 7 s (bands at 12 k-points) and 10 s (bands at 89 k-points) on 4 vCPUs (AMD EPYC).", "r²SCAN+SOC single point with band energies, 2 runs (6 atoms, 100 k-points): 11 s (bands at 49 k-points) and 11 s (bands at 95 k-points) on 16 vCPUs (Intel Xeon).", "r²SCAN+SOC single point with band energies, 3 runs (6 atoms, 100 k-points): from 14 s (bands at 7 k-points) to 17 s (bands at 8 k-points) on 4 vCPUs (Intel Xeon), summing to 47 s.", "Gaussian-process model of a hybrid's correction to the bands, 3 runs: 1 s each on 4 vCPUs (AMD EPYC), summing to 3 s.", "HSE06+SOC single point with band energies, 2 runs (6 atoms, 49 k-points, light settings): 76 s (bands at 20 k-points) and 88 s (bands at 25 k-points) on 16 vCPUs (Intel Xeon).", "r²SCAN+SOC single point with band energies, 2 runs (6 atoms, 100 k-points, bands at 111 k-points): 16 s each on 16 vCPUs (Intel Xeon).", "BoltzTraP2, band interpolation and Boltzmann transport, 3 runs (6 atoms, 3 bands): from 14 s (221 irreducible k-points) to 15 s (356 irreducible k-points) on 4 vCPUs (AMD EPYC), summing to 43 s.", "BoltzTraP2, band interpolation and search for valleys (6 atoms, 3 bands, 140 irreducible k-points): 5 s on 4 vCPUs (AMD EPYC).", "Together these used 67 vCPU-minutes."]}}